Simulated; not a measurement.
{"formula": "BaLaAuTeSe2", "space_group": "Cmcm", "property": "Seebeck coefficient against doping and temperature", "of": {"carriers": "electrons"}, "method": {"name": "Boltzmann equation at a constant relaxation time, on HSE06's bands with spin–orbit coupling, as our own script fitted them to its levels and r²SCAN's", "program": "The DFT code and BoltzTraP2 26.3.1", "known_error": "In our only tests with gaps over 1 eV in r²SCAN, on three oxides and TiCoSb, whose gaps reach 2.2 eV, it fell short of all 14 measured coefficients, typically by a third. Our checks add no k-points between the lines that a note describes, so a value can occasionally be off by several times what they show, above all where many bands cross near an edge, as in a supercell."}, "notes": ["Each mass is that of one parabolic band with as many electrons and the same conductivity or Seebeck coefficient.", "The values without an axis are for grains of all orientations side by side.", "While one sign of carrier conducts, the coefficient depends on how the relaxation time changes with energy, and not on its length. The second set of values has scattering in proportion to the density of states, which in doped crystals missed measurements by more, nearly always falling short, and sometimes had the wrong sign.", "The highest power factor is sought among the dopings of 10¹⁷ to 10²¹ per cm³ that give the coefficient the carriers' own sign, and leave the Fermi level within 0.5 eV of the gap.", "Doping only moves the Fermi level in the static crystal's bands, which is crude at 10²¹ per cm³. Phonon drag and polarons are left out, and whether the crystal can be so doped or so heated isn't calculated.", "The remaining notes are on the crystal's structure and ground state.", "The gap in r²SCAN+rVV10 is typically 20 to 30% too narrow, by our tests."], "values": {"net_doping_per_cm3": [1e+18, 1e+19, 1e+20, 1e+21], "seebeck_coefficient_microvolt_per_K": {"300 K": [-519, -322, -137, -30], "600 K": [-600, -402, -209, -58], "900 K": [-647, -449, -254, -84]}, "seebeck_coefficient_with_scattering_by_density_of_states_microvolt_per_K": {"300 K": [-488, -292, -110, -21], "600 K": [-563, -366, -174, -41], "900 K": [-609, -411, -217, -60]}, "seebeck_coefficient_by_axis_microvolt_per_K": {"a": {"300 K": [-523, -326, -140, -33], "600 K": [-604, -406, -214, -65], "900 K": [-653, -455, -260, -91]}, "b": {"300 K": [-512, -317, -140, -15], "600 K": [-599, -402, -209, -35], "900 K": [-639, -440, -244, -58]}, "c": {"300 K": [-511, -313, -126, -27], "600 K": [-587, -389, -197, -51], "900 K": [-634, -436, -241, -74]}}, "conductivity_over_relaxation_time_1e18_per_ohm_m_s": {"300 K": [0.035, 0.35, 3.4, 30], "600 K": [0.034, 0.34, 3.3, 29], "900 K": [0.033, 0.33, 3.2, 29]}, "conductivity_over_relaxation_time_by_axis_1e18_per_ohm_m_s": {"a": {"300 K": [0.063, 0.63, 6.4, 61], "600 K": [0.064, 0.64, 6.4, 61], "900 K": [0.063, 0.63, 6.3, 60]}, "b": {"300 K": [0.016, 0.16, 1.5, 12], "600 K": [0.015, 0.15, 1.5, 12], "900 K": [0.014, 0.14, 1.4, 11]}, "c": {"300 K": [0.025, 0.25, 2.4, 17], "600 K": [0.023, 0.22, 2.2, 16], "900 K": [0.02, 0.2, 2.0, 16]}}, "undoped_seebeck_coefficient_microvolt_per_K": {"900 K": 36}, "undoped_seebeck_coefficient_with_scattering_by_density_of_states_microvolt_per_K": {"900 K": 172}, "undoped_seebeck_coefficient_by_axis_microvolt_per_K": {"a": {"900 K": 36}, "b": {"900 K": -853}, "c": {"900 K": 295}}, "undoped_conductivity_over_relaxation_time_1e18_per_ohm_m_s": {"900 K": 0.00025}, "undoped_conductivity_over_relaxation_time_by_axis_1e18_per_ohm_m_s": {"a": {"900 K": 0.00048}, "b": {"900 K": 5.9e-05}, "c": {"900 K": 0.0002}}, "undoped_carriers_of_each_sign_per_cm3": {"900 K": 3600000000000000.0}, "fermi_level_above_the_conduction_band_bottom_eV": {"300 K": [-0.09, -0.03, 0.05, 0.3], "600 K": [-0.24, -0.12, 0.02, 0.3], "900 K": [-0.4, -0.22, -0.03, 0.29]}, "conductivity_mass_in_electron_masses": {"300 K": [0.82, 0.82, 0.82, 0.94], "600 K": [0.83, 0.83, 0.84, 0.96], "900 K": [0.86, 0.86, 0.87, 0.98]}, "seebeck_mass_in_electron_masses": {"300 K": [1.2, 1.2, 1.2, 0.99], "600 K": [1.1, 1.1, 1.1, 0.99], "900 K": [1.1, 1.1, 1.1, 0.98]}, "highest_power_factor_over_relaxation_time_1e10_W_per_m_K2_s": {"300 K": 6.5, "600 K": 16, "900 K": 26}, "doping_at_that_power_factor_per_cm3": {"300 K": 9e+19, "600 K": 2e+20, "900 K": 3e+20}, "seebeck_coefficient_at_that_power_factor_microvolt_per_K": {"300 K": -145, "600 K": -148, "900 K": -156}, "gap_of_these_bands_eV": 1.65}, "structure": {"cell": {"a": 4.371, "b": 14.642, "c": 11.563}, "sites": [["Ba", "4c", 0, 0.2272, 0.25], ["La", "4a", 0, 0, 0], ["Au", "4c", 0, 0.5272, 0.25], ["Te", "4c", 0, 0.9084, 0.25], ["Se", "8f", 0, 0.3656, 0.5664]], "relaxed_in": "r²SCAN+rVV10", "starting_structure": "a calculated one from the Open Quantum Materials Database"}, "ground_state": {"method": "r²SCAN+rVV10", "program": "dft", "energy_above_hull_meV_per_atom": 62, "magnetic_order": "none"}, "notes_on_the_results": {"notes": ["The bands are r²SCAN's, corrected by a fit to HSE06's own levels at 36 k-points. Near the edges the fit misses a point that is left out of it by about 7 meV, on average.", "The bands have a gap of 1.65 eV, against a gap of 1.37 eV in r²SCAN with spin–orbit coupling. HSE06 places f bands only roughly, so these results would be unreliable if the narrow f bands of La lay near a band edge, which this calculation doesn't tell.", "Within 0.3 eV of their bottom, the conduction bands have minima at a point near k = (0, 0.71, 0) (2 valleys) and at the zone-boundary point k = (0, 1, 0.5) (one valley, 0.12 eV higher). Here k is in the reciprocal axes of the conventional cell. Valleys with a barrier of under 15 meV between them count as one. Where two bands cross, the interpolation can make the crossing look like a valley.", "The sums count the calculated bands' states within 1.2 eV of the band edges, with BoltzTraP2's limit on the Fermi function's argument (fd._FD_XMAX) set to 60. For the second set, our script finds the mean squared velocity at each energy in bins of 0.005 meV, on up to eight randomly shifted k-meshes.", "BoltzTraP2 interpolated the bands from 255 k-points that symmetry leaves distinct, and misses further points near the edges by about 1 meV. The crystal's lattice planes lie up to 11.6 Å apart, so each k-point near a band edge was put on a line of 12 across the zone, at right angles to those planes. As a check, the sums were repeated with lines of half as many, and with a Fourier series that is smoother from one line to the next, each time with other random shifts. That changes the given tables of Seebeck coefficients and conductivities by 3% or less, with a coefficient's size taken as at least 86 μV/K and at most 500.", "The undoped values hang on the gap, and the coefficient above all on the assumption that electrons and holes have the same relaxation time. At 900 K they hold only for a perfect crystal, since a real one's defects can outnumber so few carriers. At 300 and 600 K so few carriers cross the gap that they aren't given."]}, "run_times": {"this_property": ["r²SCAN single point, 2 runs (12 atoms): 12 s (24 k-points) and 22 s (120 k-points) on 4 vCPUs (AMD EPYC).", "r²SCAN single point with band energies (12 atoms, 24 k-points, bands at 57 k-points): 11 s on 16 vCPUs (AMD EPYC).", "r²SCAN single point with band energies (12 atoms, 24 k-points, bands at 12 k-points): 21 s on 4 vCPUs (AMD EPYC).", "r²SCAN+SOC single point with band energies, 5 runs (12 atoms, 24 k-points): from 22 s (bands at 28 k-points) to 46 s (bands at 36 k-points) on 16 vCPUs, summing to 2.9 min.", "Gaussian-process model of a hybrid's correction to the bands, 3 runs: 1 s each on 4 vCPUs (AMD EPYC), summing to 3 s.", "HSE06+SOC single point with band energies, 3 runs (12 atoms, 12 k-points, light settings): from 2.0 min (bands at 9 k-points) to 2.7 min (bands at 12 k-points) on 32 vCPUs (Intel Xeon), summing to 7.0 min.", "r²SCAN+SOC single point with band energies, 2 runs (12 atoms, 24 k-points, bands at 68 k-points): 78 s to 1.7 min each on 16 vCPUs (Intel Xeon).", "BoltzTraP2, band interpolation and Boltzmann transport, 3 runs (12 atoms, 10 bands): from 12 s (255 irreducible k-points) to 13 s (205 irreducible k-points) on 4 vCPUs (AMD EPYC), summing to 37 s.", "BoltzTraP2, band interpolation and search for valleys (12 atoms, 10 bands, 125 irreducible k-points): 4 s on 4 vCPUs (AMD EPYC).", "Together these used 5.5 vCPU-hours."]}}